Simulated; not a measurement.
{"formula": "Pb3ZrTi2O9", "space_group": "Cm", "property": "surface energy and band edges", "of": {"face": "(2 0 -1)", "terminations": ["half a plane of Pb, with 6 O at 1.55 Å beneath it as cut", "half a plane of Pb, with O at 0.42 Å beneath it as cut"]}, "method": {"name": "r²SCAN on a slab", "program": "dft"}, "notes": ["The cut leaves half of one plane on each side, and a face that ends in a whole plane can have very different values.", "The cut breaks 22.3 Pb–O (2.44 to 2.85 Å), 2.1 Ti–O (2.30 Å) and 2.1 Zr–O (2.44 Å) bonds per nm², besides 2.1 Pb–O (2.95 Å) contacts, for the two new faces together.", "The slab's two sides differ, so its energy and stress are their means, and any pair of numbers is in the order of the terminations.", "The slab is bare and stoichiometric. A learned potential (PET-OMat) chose its cut.", "The values leave out spin–orbit coupling.", "The remaining notes are on the crystal's structure and ground state.", "The gap in r²SCAN is typically 20 to 30% too narrow, by our tests."], "caution": "Some of these results are doubtful; see the notes after them.", "values": {"mean_surface_energy_J_per_m2": null, "ionisation_energy_eV": null, "electron_affinity_eV": null}, "structure": {"cell": {"a": 10.276, "b": 5.604, "c": 7.035, "beta": 94.12}, "sites": [["Pb", "2a", 0, 0, 0], ["Pb", "2a", 0.3231, 0, 0.6337], ["Pb", "2a", 0.6577, 0, 0.3081], ["Zr", "2a", 0.6818, 0, 0.8039], ["Ti", "2a", 0.0066, 0, 0.4733], ["Ti", "2a", 0.3522, 0, 0.1323], ["O", "2a", 0.2168, 0, 0.275], ["O", "2a", 0.5385, 0, 0.9697], ["O", "2a", 0.8699, 0, 0.6121], ["O", "4b", 0.1232, 0.2377, 0.6052], ["O", "4b", 0.2997, 0.2449, 0.9496], ["O", "4b", 0.4615, 0.2527, 0.2828]], "relaxed_in": "r²SCAN", "starting_structure": "a calculated one from the Alexandria database", "slab": {"atoms": 150, "thickness_A": 21.4, "surface_cell": {"a": 8.86, "b": 11.21, "gamma": 108.4}}}, "ground_state": {"method": "r²SCAN", "program": "dft", "energy_above_hull_meV_per_atom": 20, "magnetic_order": "none"}, "notes_on_the_results": {"notes": ["As cut, the slab has an electric field inside, from a polar cut or from charge that passes between its sides, and it wasn't relaxed. Another termination of this face needn't have one. Such a field tilts a slab's levels, and makes its energy depend on its thickness. So its figures are unreliable, and none is given as a value."], "on_the_method": {"known_error": "None applies, since it gives no value."}}, "run_times": {"this_property": ["The learned potential PET-OMat, first guess at the structure, which DFT may not use (15 atoms): 15 s on 4 vCPUs (AMD EPYC).", "The learned potential PET-OMat, screening and relaxations of candidate slabs, 6 runs (at most 128 atoms): from 88 s (1 face) to 15 min (13 faces) on 16 vCPUs (AMD EPYC), summing to 36 min.", "r²SCAN single point, 24 runs: from 13 s (30 atoms, 36 k-points) to 11 min (150 atoms, 35 k-points, cell with vacuum) on 16 vCPUs (AMD EPYC), summing to 60 min.", "r²SCAN single point, 5 runs (15 atoms): from 15 s (81 k-points) to 24 s (72 k-points) on 4 vCPUs (AMD EPYC), summing to 1.7 min.", "r²SCAN single point (180 atoms, 30 k-points, cell with vacuum): 9.9 min on 32 vCPUs (AMD EPYC).", "r²SCAN single point with band energies, 2 runs (15 atoms, bands at 1 k-point): 12 s (36 k-points) and 14 s (48 k-points) on 4 vCPUs (AMD EPYC).", "HSE06 single point with band energies (15 atoms, 48 k-points, bands at 4 k-points): 38 s on 16 vCPUs (AMD EPYC).", "Together these used 31 vCPU-hours.", "These runs were for 9 cuts of its faces together."]}}